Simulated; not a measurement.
{"formula": "Bi2Sn2O7", "space_group": "Fd-3m", "property": "band gap", "method": {"name": "HSE06, without phonons or spin–orbit coupling, but for the values that name the coupling", "program": "dft", "known_error": "In our tests on 56 compounds of Tl, Pb or Bi, HSE06 without spin–orbit coupling missed the measured gap by 0.5 eV on average, and was usually too wide."}, "notes": ["HSE06's band edges were sought on its k-mesh, at points where the ground state's bands lie at or near their edges, and where its own levels pointed to a narrower gap. So a place that symmetry doesn't fix is usually taken from those bands, and is only rough.", "The change that spin–orbit coupling makes to the gap is from HSE06 made self-consistent with it.", "In our tests on 16 gaps under 4 eV, HSE06 with the coupling was 0.2 eV narrower than measured on average, and it can be 1 eV narrower in an ionic crystal.", "Coordinates of k are in the reciprocal axes of the conventional cell.", "The remaining notes are on the crystal's structure and ground state.", "A real form can lie above another if it is made at high pressure or temperature. DFT can also misrank two forms, as r²SCAN puts rutile above anatase, and hcp Co above bcc."], "caution": "The crystal's structure or ground state is in some doubt; see the notes after the results.", "values": {"band_gap_eV": 3.83, "gap_type": "indirect", "valence_top_at": "X", "conduction_bottom_at": "Γ", "least_direct_gap_eV": 4.21, "least_direct_gap_at": "near k = (0.89, 0, 0)", "band_gap_with_spin_orbit_eV": 3.36, "least_direct_gap_with_spin_orbit_eV": 3.68}, "measured": ["Measured on Bi2Sn2O7 (phase not stated): optical gap 2.75 eV (Tauc plot, hydrothermal powder, UV-vis diffuse reflectance).", "Measured on Bi2Sn2O7 (phase not stated): optical gap 2.79 eV (powder, direct-transition Tauc plot, UV-vis diffuse reflectance)."], "structure": {"origin_choice": 2, "cell": {"a": 10.625}, "sites": [["Bi", "16c", 0, 0, 0], ["Sn", "16d", 0.5, 0.5, 0.5], ["O", "8a", 0.125, 0.125, 0.125], ["O", "48f", 0.4191, 0.125, 0.125]], "relaxed_in": "r²SCAN", "starting_structure": "a calculated one from the Materials Project"}, "ground_state": {"method": "r²SCAN", "program": "dft", "energy_above_hull_meV_per_atom": 22, "band_gap_eV": 3.14, "band_gap_with_spin_orbit_eV": 2.69, "magnetic_order": "none"}, "notes_on_the_results": {"notes": ["The remaining notes are on the crystal's structure and ground state.", "The crystal lies 22 meV per atom above another structure of this formula, one from OQMD in space group Cc."]}, "run_times": {"this_property": ["HSE06 single point with band energies, 2 runs (22 atoms, 16 k-points): 18 s (bands at 2 k-points) and 29 s (bands at 1 k-point) on 16 vCPUs.", "HSE06+SOC single point with band energies (22 atoms, 16 k-points, bands at 1 k-point): 71 s on 32 vCPUs (AMD EPYC).", "Together these used 50 vCPU-minutes."]}}